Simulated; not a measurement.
{"formula": "C5H7N3O2S", "space_group": "P2_1/c", "property": "electric field gradients and quadrupole couplings", "method": {"name": "r²SCAN+rVV10", "program": "dft", "known_error": "In our tests on 74 crystals, 83 quadrupole couplings of various elements lay typically 10% from the measured ones, and within 25% four times in five, though small ones can be far off."}, "notes": ["The gradients are for atoms at rest. Vzz is the tensor's principal value of largest size. A coupling is the size of eQVzz/h, for the isotope's tabulated quadrupole moment Q (Stone, IAEA, INDC(NDS)-0833, 2021). A site's number counts its element's sites in the structure's order.", "Our tests had no ²H, and no ¹⁴N in a molecule. Where water or a CH₃, NH₃ or NH₄ group turns, a measured coupling is an average, and can be far smaller."], "caution": "Some of these results are doubtful; see the notes after them.", "structure": {"cell": {"a": 7.493, "b": 6.476, "c": 15.467, "beta": 107.73}, "sites": [["C", "4e", 0.0565, 0.1656, 0.3915], ["C", "4e", 0.2643, 0.098, 0.5492], ["C", "4e", 0.2677, 0.6475, 0.954], ["C", "4e", 0.3406, 0.1991, 0.2092], ["C", "4e", 0.3866, 0.6961, 0.0391], ["H", "4e", 0.047, 0.5665, 0.1537], ["H", "4e", -0.0123, 0.2275, 0.9256], ["H", "4e", 0.1291, 0.2527, 0.3522], ["H", "4e", 0.3031, 0.0649, 0.2424], ["H", "4e", 0.3044, 0.1595, 0.7381], ["H", "4e", 0.4723, 0.6675, 0.5582], ["H", "4e", 0.4893, 0.1943, 0.2161], ["O", "4e", 0.1438, 0.6799, 0.8011], ["O", "4e", 0.3129, 0.5694, 0.3788], ["N", "4e", 0.1889, 0.0429, 0.461], ["N", "4e", 0.239, 0.7575, 0.8737], ["N", "4e", 0.3844, 0.543, 0.0978], ["S", "4e", 0.2038, 0.1745, 0.0916]], "relaxed_in": "r²SCAN+rVV10", "starting_structure": "a measured one from the Crystallography Open Database"}, "values": {"sites": {"C1": {"Vzz_1e21_V_per_m2": 4.16, "asymmetry": 0.09}, "C2": {"Vzz_1e21_V_per_m2": -1.27, "asymmetry": 0.19}, "C3": {"Vzz_1e21_V_per_m2": 2.96, "asymmetry": 0.34}, "C4": {"Vzz_1e21_V_per_m2": 3.5, "asymmetry": 0.02}, "C5": {"Vzz_1e21_V_per_m2": 2.45, "asymmetry": 0.91}, "H1": {"Vzz_1e21_V_per_m2": 2.83, "asymmetry": 0.08, "isotope": "2H", "quadrupole_coupling_size_MHz": 0.196, "highest_NQR_line_MHz": 0.151}, "H2": {"Vzz_1e21_V_per_m2": 2.73, "asymmetry": 0.1, "isotope": "2H", "quadrupole_coupling_size_MHz": 0.189, "highest_NQR_line_MHz": 0.146}, "H3": {"Vzz_1e21_V_per_m2": 2.73, "asymmetry": 0.08, "isotope": "2H", "quadrupole_coupling_size_MHz": 0.189, "highest_NQR_line_MHz": 0.146}, "H4": {"Vzz_1e21_V_per_m2": 2.75, "asymmetry": 0.05, "isotope": "2H", "quadrupole_coupling_size_MHz": 0.19, "highest_NQR_line_MHz": 0.145}, "H5": {"Vzz_1e21_V_per_m2": 2.76, "asymmetry": 0.05, "isotope": "2H", "quadrupole_coupling_size_MHz": 0.191, "highest_NQR_line_MHz": 0.145}, "H6": {"Vzz_1e21_V_per_m2": 2.81, "asymmetry": 0.06, "isotope": "2H", "quadrupole_coupling_size_MHz": 0.194, "highest_NQR_line_MHz": 0.148}, "H7": {"Vzz_1e21_V_per_m2": 2.81, "asymmetry": 0.04, "isotope": "2H", "quadrupole_coupling_size_MHz": 0.194, "highest_NQR_line_MHz": 0.148}, "O1": {"Vzz_1e21_V_per_m2": -21.5, "asymmetry": 0.84, "isotope": "17O", "quadrupole_coupling_size_MHz": 13.3, "highest_NQR_line_MHz": 3.61}, "O2": {"Vzz_1e21_V_per_m2": -20.6, "asymmetry": 0.97, "isotope": "17O", "quadrupole_coupling_size_MHz": 12.7, "highest_NQR_line_MHz": 3.39}, "N1": {"Vzz_1e21_V_per_m2": -6.55, "asymmetry": 0.16, "Vzz_axis": "at 90° to its shortest bond (to C)", "isotope": "14N", "quadrupole_coupling_size_MHz": 3.24, "highest_NQR_line_MHz": 2.56}, "N2": {"Vzz_1e21_V_per_m2": 1.56, "asymmetry": 0.73, "Vzz_axis": "at 28° to its shortest bond (to O)", "isotope": "14N", "quadrupole_coupling_size_MHz": 0.771, "highest_NQR_line_MHz": 0.718}, "N3": {"Vzz_1e21_V_per_m2": -8.05, "asymmetry": 0.19, "Vzz_axis": "at 54° to its shortest bond (to C)", "isotope": "14N", "quadrupole_coupling_size_MHz": 3.98, "highest_NQR_line_MHz": 3.17}, "S": {"Vzz_1e21_V_per_m2": -21.5, "asymmetry": 0.91, "isotope": "33S", "quadrupole_coupling_size_MHz": 36.1, "highest_NQR_line_MHz": 20.4}}}, "ground_state": {"method": "r²SCAN+rVV10", "program": "dft", "energy_above_hull_meV_per_atom": 392, "magnetic_order": "none"}, "notes_on_the_results": {"notes": ["By Löwdin's projections, N1's p orbital along the axis of Vzz holds 1.49 electrons, and the two across it 1.19 each on average; N2's p orbital along the axis of Vzz holds 0.97 electrons, and the two across it 1.15 each on average; N3's p orbital along the axis of Vzz holds 1.58 electrons, and the two across it 1.17 each on average. These counts move charge from anions to cations, so they compare only between sites with like neighbours, and to about 0.03 electron. In our tests such counts followed large changes of a gradient, but not always those of about 10%.", "Where the asymmetry is near 1, Vzz's sign and axis say little.", "The remaining notes are on the crystal's structure and ground state.", "Its volume ends 8% smaller than in the measured structure from which it began. The calculation leaves out thermal and zero-point expansion.", "Another structure of this formula, in space group P2_1/c too, made of separate C₅H₇O₂N₃S molecules whose atoms are bonded differently, lies 216 meV per atom below the crystal.", "In our tests on crystals of molecules, so narrow a gap in r²SCAN+rVV10 was typically 25 to 40% narrower than HSE06's, which may itself be too narrow."]}, "run_times": {"this_property": ["r²SCAN+rVV10 single point with electric field gradients (72 atoms, 60 k-points): 37 s on 16 vCPUs (Intel Xeon).", "r²SCAN+rVV10 single point (72 atoms, 60 k-points): 61 s on 16 vCPUs (Intel Xeon).", "Together these used 26 vCPU-minutes."]}}